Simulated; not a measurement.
{"formula": "CuAu4Ga2", "space_group": "R-3m", "property": "Bader charges", "method": {"name": "r²SCAN, with Bader's analysis of the density", "program": "our DFT code", "known_error": "In our tests on over 100 crystals, our DFT code's and VASP's mean charges of an element differed by 0.01 e in the median, and by about 0.3 e at most, in perchlorates, where our DFT code's match a calculation with all the electrons."}, "notes": ["Sites are numbered by element in the order of the structure's list, and are given only where an element's atoms differ by 0.05 e or more.", "A Bader charge is not an oxidation state: in a salt it's usually smaller, and in an alloy it also counts how the atoms share the space.", "Our own script averages the atoms' charges, and gives any maximum of the density on a bond between two like atoms of a non-metal or metalloid to those atoms.", "Electrons between the atoms, as in an electride, count as an atom's unless the density has a maximum there.", "The values leave out spin–orbit coupling."], "structure": {"cell": {"a": 4.378, "c": 21.305}, "sites": [["Cu", "3a", 0, 0, 0], ["Au", "6c", 0, 0, 0.1265], ["Au", "6c", 0, 0, 0.3782], ["Ga", "6c", 0, 0, 0.2484]], "relaxed_in": "r²SCAN", "starting_structure": "a calculated one from the Alexandria database"}, "values": {"mean_charges_e": {"Cu": 0.35, "Au": -0.47, "Ga": 0.77}, "charges_of_unlike_sites_e": {"Au1": -0.42, "Au2": -0.53}, "mean_basin_volumes_Å3": {"Cu": 11.1, "Au": 20.8, "Ga": 11.9}}, "ground_state": {"method": "r²SCAN", "program": "our DFT code", "energy_above_hull_meV_per_atom": 44, "magnetic_order": "none"}, "run_times": {"this_property": ["Our DFT code, r²SCAN single point with Bader charges (7 atoms, 864 k-points): 20 s on 4 vCPUs (AMD EPYC)."]}}